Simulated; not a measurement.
{"formula": "V2OF5", "space_group": "P1", "property": "orbital make-up of the electronic states", "method": {"name": "r²SCAN+U (U = 1 eV on V), with Löwdin's projections of the states", "program": "our DFT code", "known_error": "In our tests on eleven compounds of Cr to Ni, VASP's U, which acts on other orbitals than our DFT code's, gave the d states 1 to 9 points more of the valence edge, in one made the lowest empty state another band's, and moved the d states' centre up by up to 0.4 eV and the anion's p down by up to 0.6 in the five where those were compared, while another choice of orbitals often changes a share by 10 to 60% of itself."}, "notes": ["Our DFT code projects the states on free atoms' orbitals, made orthogonal by Löwdin's method, and our own script averages over energy, so counts and shares are approximate.", "A shell's centre is the mean energy of the middle 80% of its filled states, over all its element's atoms, and its marks are the means around their 10% and 90% points. Its count includes its share of the bonds, so a formally empty shell has one too.", "What a shell has below the lowest energy that is counted, as in the 2s bands of N, O and F, is left out, so its count can be short.", "Energies are from the valence-band top, and states are counted down to −12 eV. A shell may have gaps between its marks, so its centre is a mean and needn't be a level. Weight in a distant band can pull a mark far out, and the centre too.", "The U lowers the filled states of the shell that it acts on and raises the empty ones, so these figures depend on its size.", "The shares of the highest filled and the lowest empty state are means over any states that are degenerate with them. Those within 0.3 eV can differ, since a flatter band nearby can outweigh that state.", "The rest of the states lies in shells that aren't named, such as most elements' outer s, or in no orbital, as between the atoms. Most metals' empty p shells aren't projected on, so their neighbours' counts and shares take in part of that weight.", "The remaining notes are on the crystal's structure and ground state.", "In our tests on five chlorides and bromides, the gap in r²SCAN with a U was up to 1.5 eV too narrow. We have tested no fluoride, whose gap may be several eV too narrow.", "r²SCAN+U can choose the wrong magnetic order, or give one to a crystal that really has none."], "caution": "The crystal's structure or ground state is in some doubt; see the notes after the results.", "values": {"filled_shells": {"V 3d": {"electrons_per_atom": 2.9, "centre_eV": -3.17, "lower_mark_eV": -6.6, "upper_mark_eV": -0.2}, "O 2p": {"electrons_per_atom": 4.6, "centre_eV": -3.9, "lower_mark_eV": -5.9, "upper_mark_eV": -2.8}, "F 2p": {"electrons_per_atom": 5.6, "centre_eV": -4.98, "lower_mark_eV": -6.7, "upper_mark_eV": -3.5}}, "shares_within_0.3_eV_of_the_valence_band_top_percent": {"V 3d": 80, "F 2p": 16, "O 2p": 2, "the rest": 2}, "shares_within_0.3_eV_of_the_conduction_band_bottom_percent": {"V 3d": 86, "F 2p": 9, "O 2p": 4, "the rest": 1}, "shares_of_the_highest_filled_state_percent": {"V 3d": 78, "F 2p": 18, "O 2p": 3, "the rest": 2}, "shares_of_the_lowest_empty_state_percent": {"V 3d": 88, "F 2p": 8, "O 2p": 4, "the rest": 1}, "other_spins_edge_below_the_valence_band_top_eV": 2.72, "other_spins_edge_above_the_conduction_band_bottom_eV": 1.12, "top_and_bottom_have_opposite_spins": false}, "structure": {"cell": {"a": 5.147, "b": 5.322, "c": 16.953, "alpha": 88.31, "beta": 81.4, "gamma": 61.01}, "sites": [["V", "1a", 0, 0, 0], ["V", "1a", -0.0059, 0.4703, 0.5022], ["V", "1a", 0.2274, 0.4091, 0.12], ["V", "1a", 0.2415, 0.8772, 0.6216], ["V", "1a", 0.4966, 0.2289, 0.7524], ["V", "1a", 0.4992, 0.7697, 0.256], ["V", "1a", 0.7437, 0.6389, 0.8707], ["V", "1a", 0.7411, 0.1187, 0.3726], ["O", "1a", 0.0355, 0.1976, 0.5564], ["O", "1a", 0.0491, 0.6809, 0.065], ["O", "1a", 0.533, 0.9568, 0.8089], ["O", "1a", 0.5633, 0.9164, 0.3294], ["F", "1a", 0.0698, 0.1679, 0.0866], ["F", "1a", 0.0575, 0.6735, 0.586], ["F", "1a", 0.0668, 0.4656, 0.7806], ["F", "1a", 0.0634, 0.9579, 0.2844], ["F", "1a", 0.4216, 0.3052, 0.4611], ["F", "1a", 0.4271, 0.7972, 0.9614], ["F", "1a", 0.4316, 0.5746, 0.1664], ["F", "1a", 0.4286, 0.0809, 0.6583], ["F", "1a", 0.4641, 0.057, 0.1806], ["F", "1a", 0.4713, 0.5474, 0.6857], ["F", "1a", 0.5129, 0.4393, 0.3117], ["F", "1a", 0.5547, 0.4326, 0.8354], ["F", "1a", 0.5774, 0.2124, 0.0358], ["F", "1a", 0.5638, 0.7118, 0.5328], ["F", "1a", 0.9296, 0.3418, 0.4069], ["F", "1a", 0.926, 0.046, 0.7111], ["F", "1a", 0.9231, 0.5279, 0.2133], ["F", "1a", 0.9326, 0.8416, 0.9102], ["F", "1a", 0.9592, 0.8139, 0.4383], ["F", "1a", 0.9745, 0.3223, 0.9334]], "relaxed_in": "r²SCAN+U (U = 1 eV on V)", "starting_structure": "a calculated one from the Materials Project"}, "ground_state": {"method": "r²SCAN+U", "program": "our DFT code", "energy_above_hull_meV_per_atom": 1, "magnetic_order": "ferromagnetic", "kind_of_order_is_decided_in_this_method": false}, "notes_on_the_results": {"notes": ["The remaining notes are on the crystal's structure and ground state.", "The magnetic order is undecided, since the lowest states are too close to rank with confidence.", "The electrons with a U may settle in several states, and this is the lowest that a search found in this cell."]}, "run_times": {"this_property": ["Our DFT code, r²SCAN+U single point with density of states (32 atoms, 108 k-points, 624-point k-mesh for the density of states, spin-polarised): 6.4 min on 16 vCPUs (AMD EPYC)."]}}